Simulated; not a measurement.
{"formula": "K2LaTa5O15", "space_group": "P4/mbm", "property": "phonon spectrum", "method": {"name": "harmonic phonons by finite displacements in r²SCAN", "program": "Our DFT code for the forces and phonopy 4.13 for the interpolation, with our own scripts for the force constants and sums", "known_error": "In our tests of r²SCAN, 11 of 136 crystals with a measured structure had an imaginary mode, and in 7 crystals whose lowest mode was at 20i to 73i cm⁻¹, VASP's lay within 9 cm⁻¹ of it."}, "notes": ["The force constants are from frozen waves at 6 distinct wavevectors, on a superlattice that is at least 7 Å across.", "The LO–TO splitting is from Born charges and ε∞ found by perturbation theory in our DFT code with r²SCAN.", "The zone's boundary is listed only where a wave doubles the cell.", "The dispersion's lines are in the reciprocal axes of the conventional cell, and run from Γ up to the wave that doubles the primitive cell. A point with * is interpolated, which is least sure for the lowest branches, and can make a real mode imaginary. At ζ = 0 the longitudinal modes have their shift for that direction. On a superlattice under 10 Å across, a low mode with * can be off by half or more, as one was in our test of HfVGe. Only the lowest and the highest modes are listed, and … stands for the rest.", "A negative frequency is an imaginary one.", "The values leave out spin–orbit coupling.", "The remaining notes are on the crystal's structure and ground state.", "In a wide-gap oxide of Ti, V, Nb, Ta, Mo or W, the gap in r²SCAN is typically 0 to 15% below the measured edge of absorption, by our tests."], "caution": "Some of these results are doubtful; see the notes after them.", "structure": {"cell": {"a": 12.606, "c": 3.921}, "sites": [["K", "4g", 0.1696, 0.6696, 0], ["La", "2a", 0, 0, 0], ["Ta", "2c", 0, 0.5, 0.5], ["Ta", "8j", 0.0765, 0.2144, 0.5], ["O", "2d", 0, 0.5, 0], ["O", "4h", 0.2838, 0.7838, 0.5], ["O", "8i", 0.0776, 0.1947, 0], ["O", "8j", 0.0019, 0.6571, 0.5], ["O", "8j", 0.0615, 0.8667, 0.5]], "relaxed_in": "r²SCAN", "starting_structure": "a calculated one from the Materials Project"}, "values": {"has_imaginary_modes": true, "most_imaginary_frequency_cm-1": -67, "most_imaginary_at": "Γ", "highest_frequency_cm-1": 976, "optical_frequencies_at_gamma_cm-1": [-67, -63, 48, 57, 57, 61, 67, 67, 70, 70, 70, 70, 71, 74, 74, 85, 87, 87, 92, 96, 103, 106, 106, 107, 110, 116, 116, 116, 121, 121, 130, 131, 135, 135, 137, 137, 140, 140, 140, 147, 153, 159, 160, 160, 172, 182, 185, 185, 188, 193, 196, 208, 208, 214, 215, 215, 216, 216, 226, 233, 239, 239, 245, 247, 247, 251, 251, 260, 263, 276, 276, 277, 277, 295, 297, 301, 301, 301, 302, 302, 309, 309, 311, 317, 317, 321, 321, 344, 352, 365, 367, 370, 370, 378, 384, 384, 396, 396, 422, 432, 462, 462, 465, 479, 494, 508, 509, 543, 549, 557, 565, 568, 568, 568, 572, 572, 578, 578, 591, 596, 601, 601, 652, 652, 665, 665, 809, 840, 840, 869, 869, 889, 893, 944, 951], "frequencies_at_zone_boundary_cm-1": {"X": [-64, -64, 37, 37, 45, 45, 61, 61, 64, 64, 66, 66, 68, 68, 71, 71, 75, 75, 82, 82, 88, 88, 97, 97, 107, 107, 112, 112, 115, 115, 117, 117, 121, 121, 132, 132, 137, 137, 141, 141, 144, 144, 153, 153, 160, 160, 175, 175, 182, 182, 185, 185, 193, 193, 201, 201, 212, 212, 220, 220, 240, 240, 241, 241, 250, 250, 252, 252, 263, 263, 268, 268, 272, 272, 288, 288, 292, 292, 295, 295, 302, 302, 314, 314, 316, 316, 318, 318, 333, 333, 355, 355, 368, 368, 373, 373, 376, 376, 395, 395, 425, 425, 453, 453, 463, 463, 489, 489, 509, 509, 547, 547, 553, 553, 575, 575, 575, 575, 576, 576, 594, 594, 596, 596, 649, 649, 665, 665, 782, 782, 851, 851, 882, 882, 895, 895, 948, 948], "M": [-64, -64, 43, 43, 48, 48, 54, 54, 62, 62, 67, 67, 69, 69, 69, 69, 71, 71, 74, 74, 105, 105, 109, 109, 109, 109, 111, 111, 114, 114, 115, 115, 117, 117, 118, 118, 135, 135, 141, 141, 145, 145, 150, 150, 172, 172, 174, 174, 181, 181, 183, 183, 201, 201, 209, 209, 213, 213, 219, 219, 231, 231, 232, 232, 240, 240, 257, 257, 260, 260, 276, 276, 277, 277, 286, 286, 288, 288, 301, 301, 306, 306, 315, 315, 316, 316, 318, 318, 339, 339, 351, 351, 364, 364, 369, 369, 377, 377, 396, 396, 426, 426, 452, 452, 472, 472, 489, 489, 509, 509, 540, 540, 553, 553, 572, 572, 576, 576, 578, 578, 586, 586, 593, 593, 655, 655, 666, 666, 771, 771, 870, 870, 872, 872, 896, 896, 948, 948], "A": [-31, -31, 55, 55, 61, 61, 66, 66, 68, 68, 68, 68, 88, 88, 94, 94, 96, 96, 97, 97, 105, 105, 117, 117, 118, 118, 121, 121, 125, 125, 131, 131, 141, 141, 152, 152, 157, 157, 160, 160, 178, 178, 181, 181, 182, 182, 184, 184, 200, 200, 211, 211, 215, 215, 222, 222, 224, 224, 243, 243, 261, 261, 270, 270, 282, 282, 283, 283, 293, 293, 293, 293, 322, 322, 329, 329, 337, 337, 338, 338, 346, 346, 364, 364, 366, 366, 380, 380, 387, 387, 398, 398, 403, 403, 410, 410, 423, 423, 435, 435, 440, 440, 440, 440, 442, 442, 493, 493, 505, 505, 546, 546, 558, 558, 589, 589, 607, 607, 614, 614, 624, 624, 650, 650, 659, 659, 669, 669, 901, 901, 906, 906, 927, 927, 936, 936, 974, 974], "R": [-26, -26, 41, 41, 64, 64, 66, 66, 72, 72, 76, 76, 83, 83, 91, 91, 101, 101, 103, 103, 106, 106, 118, 118, 121, 121, 125, 125, 129, 129, 131, 131, 133, 133, 147, 147, 151, 151, 163, 163, 170, 170, 173, 173, 189, 189, 192, 192, 202, 202, 206, 206, 220, 220, 223, 223, 224, 224, 252, 252, 257, 257, 260, 260, 274, 274, 280, 280, 285, 285, 308, 308, 318, 318, 324, 324, 326, 326, 348, 348, 350, 350, 364, 364, 373, 373, 376, 376, 393, 393, 402, 402, 404, 404, 410, 410, 414, 414, 436, 436, 440, 440, 441, 441, 441, 441, 493, 493, 508, 508, 546, 546, 567, 567, 571, 571, 608, 608, 615, 615, 628, 628, 650, 650, 659, 659, 670, 670, 897, 897, 914, 914, 922, 922, 936, 936, 974, 974], "Z": [-19, -19, 41, 41, 50, 58, 60, 60, 68, 76, 81, 81, 84, 89, 92, 92, 103, 103, 105, 105, 112, 115, 115, 115, 120, 123, 124, 126, 130, 130, 131, 131, 136, 139, 139, 147, 147, 156, 160, 167, 167, 169, 169, 175, 175, 186, 187, 192, 192, 204, 206, 212, 212, 217, 219, 233, 233, 236, 236, 251, 251, 257, 257, 259, 277, 277, 280, 282, 287, 288, 292, 292, 298, 314, 314, 330, 337, 337, 345, 349, 353, 353, 366, 366, 367, 378, 389, 389, 394, 394, 399, 399, 404, 404, 404, 412, 412, 416, 424, 431, 440, 440, 440, 440, 442, 452, 492, 494, 499, 536, 540, 540, 541, 576, 576, 592, 601, 601, 604, 617, 631, 631, 648, 653, 660, 660, 666, 673, 889, 913, 913, 914, 916, 926, 926, 940, 972, 976]}, "dispersion_cm-1": {"(ζ, 0, 0)": {"ζ = 0": [-66, -63, 0, 0, 0, 48, 57, 61, 61, 67, 67, 70, 70, 70, 70, 71, 74, 75, 85, 87, 87, "…", 889, 893, 897, 944, 951], "ζ = 1/4*": [-65, -63, 21, 26, 43, 46, 56, 57, 63, 64, 67, 67, 69, 69, 71, 71, "…", 887, 893, 896, 945, 951], "ζ = 1/2": [-64, -64, 37, 37, 45, 45, 61, 61, 64, 64, 66, 66, 69, 69, 71, 71, 75, 75, 82, 82, 88, 88, 97, 97, 107, 107, 112, 112, 115, 115, "…", 782, 782, 851, 851, 882, 882, 895, 895, 948, 948]}, "(ζ, ζ, 0)": {"ζ = 0": [-66, -63, 0, 0, 0, 48, 57, 61, 61, 67, 67, 70, 70, 70, 70, 71, 74, 75, 85, 87, 87, "…", 889, 893, 897, 944, 951], "ζ = 1/4*": [-65, -63, 29, 32, 45, 49, 59, 61, 63, 64, 65, 67, 68, 69, 71, "…", 885, 894, 896, 946, 950], "ζ = 1/2": [-63, -63, 43, 43, 49, 49, 54, 54, 62, 62, 67, 67, 69, 69, 69, 69, 71, 71, 74, 74, 105, 105, 109, 109, 109, 109, 111, 111, 114, 114, "…", 771, 771, 870, 870, 872, 872, 896, 896, 948, 948]}, "(0, 0, ζ)": {"ζ = 0": [-63, -41, 0, 0, 0, 48, 57, 57, 61, 67, 67, 70, 70, 70, 70, 71, 74, 74, 85, 87, 87, 92, 96, "…", 869, 869, 889, 893, 944, 951], "ζ = 1/4*": [45, 45, 61, 61, 67, 67, 77, 77, 83, 85, 85, 88, 101, 103, 104, 104, 105, 105, 105, 107, 121, "…", 887, 887, 892, 906, 945, 951], "ζ = 1/2": [-19, -19, 41, 41, 50, 58, 60, 60, 68, 76, 81, 81, 84, 89, 92, 92, 103, 103, 105, 105, 112, 115, 115, "…", 916, 926, 926, 940, 972, 976]}}, "density_of_states": {"bin_width_cm-1": 50, "percent_of_modes": [1, 11, 15, 10, 10, 8, 6, 8, 6, 3, 2, 6, 4, 3, 0, 0, 1, 3, 2, 1], "percent_imaginary": 0.3}, "mean_frequency_cm-1": null, "zero_point_energy_meV_per_atom": null, "vibrational_entropy_J_per_K_mol_atoms": null, "isochoric_heat_capacity_J_per_K_mol_atoms": null}, "ground_state": {"method": "r²SCAN", "program": "our DFT code", "energy_above_hull_meV_per_atom": 0, "magnetic_order": "none"}, "notes_on_the_results": {"notes": ["There are imaginary modes at 6 of the 6 wavevectors that were calculated. The lowest calculated mode is 67i cm⁻¹ at Γ. It has 88% of its kinetic energy on Ta and 11% on O, and moves the atoms mostly along c. Ta moves furthest. So the crystal would distort at 0 K, unless zero-point motion prevents it. Heat can make such a structure stable, which harmonic phonons can't show.", "The optical frequencies at Γ are without the shift of the longitudinal modes, which takes none above the highest.", "The sums over the modes don't count as values, since they need every mode to be real. With every imaginary mode, which is 0.3% of all, taken as a real one of the same size, the sums over the zone give a mean frequency of 330 cm⁻¹, a zero-point energy of 61.3 meV per atom, and at 298 K an entropy of 23.1 and a heat capacity of 19.7 J/(K·mol of atoms). The lowest gap in the spectrum runs from 673 to 768 cm⁻¹."]}, "run_times": {"this_property": ["Our DFT code, r²SCAN single point (46 atoms, 32 k-points): 44 s on 4 vCPUs (AMD EPYC).", "Our DFT code, r²SCAN single point, 103 runs: from 21 s (46 atoms, 32 k-points) to 81 s (92 atoms, 16 k-points) on 16 vCPUs (AMD EPYC), summing to 84 min.", "Our DFT code, r²SCAN DFPT permittivity and Born charges with their ground state (46 atoms, 16 k-points, further k-points of its own for the field's response): 54 s on 16 vCPUs (AMD EPYC).", "phonopy, phonon spectrum and thermal properties from given force constants (46 atoms): 10 s on 4 vCPUs (AMD EPYC).", "phonopy, phonon density of states from given force constants (46 atoms): 5 s on 4 vCPUs (AMD EPYC).", "phonopy, phonon dispersion from given force constants (46 atoms): 3 s on 4 vCPUs (AMD EPYC).", "Together these used 23 vCPU-hours."]}}